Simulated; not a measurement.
{"formula": "Ba3In2MoO9", "space_group": "Immm", "property": "lattice thermal conductivity", "of": {"temperature_K": 600}, "method": {"name": "the phonons' Boltzmann equation with three-phonon, four-phonon and isotope scattering, and wave-like tunnelling between branches, on forces from r²SCAN", "program": "The DFT code, phono3py 4.13 and FourPhonon 1.3, with our own scripts for the force constants", "known_error": "In our tests near 300 K, some in PBEsol, crystals that were too anharmonic for this method or had imaginary modes came out at 0.3 to 4 times the measured value."}, "notes": ["The crystal is taken as perfectly ordered, and any mixing of its elements on one kind of site, as in a solid solution, would usually lower the conductivity, and greatly if their masses differ widely.", "An element's sites are numbered in the order in which the structure lists them.", "Wavevectors q are in the reciprocal axes of the conventional cell.", "The remaining notes are on the crystal's structure and ground state.", "The gap in r²SCAN is typically 20 to 30% too narrow, by our tests."], "caution": "Some of these results are doubtful; see the notes after them.", "structure": {"cell": {"a": 5.889, "b": 8.325, "c": 17.669}, "sites": [["Ba", "4g", 0, 0.2345, 0], ["Ba", "8l", 0, 0.2583, 0.3375], ["In", "2b", 0, 0.5, 0.5], ["In", "2c", 0.5, 0.5, 0], ["In", "4i", 0, 0, 0.1702], ["Mo", "4j", 0.5, 0, 0.3335], ["O", "4h", 0, 0.2424, 0.5], ["O", "8l", 0, 0.2696, 0.1715], ["O", "8m", 0.2495, 0, 0.0872], ["O", "8m", 0.2631, 0, 0.2564], ["O", "8m", 0.2718, 0, 0.4096]], "relaxed_in": "r²SCAN", "starting_structure": "a guess, made by putting other elements into another crystal's structure, and relaxing or resizing it with learned potentials"}, "values": {"conductivity_W_per_m_K": null}, "ground_state": {"method": "r²SCAN", "program": "dft", "energy_above_hull_meV_per_atom": 0, "magnetic_order": "none"}, "notes_on_the_results": {"notes": ["The conductivity isn't settled, since at 600 K the calculated widths of its phonons are on average 9.6% of their frequencies, and we trust this perturbation theory only up to 8%. Without four-phonon scattering, whose calculated rates are unsure once they are so high, the mean width would be 6.2%. The fitted force constants give no imaginary phonon.", "The solution itself came to 1.51 W/(m K), as a mean over directions. That and the figures below may be far off, and count as no values. In our tests, crystals that were too anharmonic mostly came out at 0.4 to 0.9 times their measured conductivities, but CuI at 4 times. The force constants were fitted to the forces in 48 randomly displaced supercells, with Born charges found by perturbation theory with r²SCAN.", "By direction, the solution came to 1.48 W/(m K) along a, 1.57 along b and 1.48 along c.", "The heat capacity is 2.72 MJ/(m³ K). In displacements as large as classical thermal motion's, the cubic forces are 23% of the harmonic ones. The strongest bonds set that figure, which says little of a loosely held atom. Over all the modes, most of which carry little heat, the phonons' widths are on average 9.6% of their frequencies, and would be 6.2% without four-phonon scattering. Four-phonon collisions make 27% of the scattering of those that carry the heat.", "Half of the heat is carried by phonons below 62 cm⁻¹, and nine tenths below 250, in a spectrum that reaches 798 and whose widest gap runs from 429 to 477. Half is carried by free paths of over 3.4 nm, in modes that hold 1.0% of the heat capacity. Half is carried by phonons that are faster than 2.6 km/s, and half by those that live longer than 1.3 ps. These medians follow whichever modes still carry the heat, so more scattering can raise them.", "By frequency, in steps of 50 cm⁻¹ from zero, the shares of the heat are 37, 26, 17, 7, 3, 2, 1 and 1%, with 5% above 400. By branch, counted from the lowest at each wavevector, the first 6 carry 18, 23, 12, 3, 1 and 1%, and the other 84 together 42%.", "These are the 8 modes with the largest shares of the heat on this mesh of 210 wavevectors, each with its number of equivalent wavevectors, its frequency, speed and lifetime, and their joint share: branch 3 at q = (0, 0, 1/3), ×2, 37 cm⁻¹, 5.7 km/s, 8.2 ps, 5.1%; branch 2 at q = (0, 0, 1/3), ×2, 21 cm⁻¹, 3.2 km/s, 16 ps, 3.1%; branch 2 at q = (0, 1/5, 0), ×2, 26 cm⁻¹, 3.1 km/s, 10 ps, 2.6%; branch 2 at q = (1/7, 1/5, 1/3), ×8, 41 cm⁻¹, 2.8 km/s, 4.2 ps, 2.6%; branch 1 at q = (0, 1/5, 0), ×2, 26 cm⁻¹, 3.1 km/s, 9.3 ps, 2.4%; branch 3 at q = (0, 1/5, 1/3), ×4, 58 cm⁻¹, 5.1 km/s, 2.1 ps, 2.4%; branch 2 at q = (1/7, 0, 1/3), ×4, 33 cm⁻¹, 3.0 km/s, 6.2 ps, 2.3%; branch 3 at q = (0, 1/5, 0), ×2, 47 cm⁻¹, 5.5 km/s, 2.5 ps, 2.1%. The modes nearest Γ also stand for the longer waves that the mesh misses, so their shares, and those of the lowest frequencies, depend on the mesh. The four-phonon rates are sampled at random, so the lifetime and share of a mode that is scattered mostly that way can be far off.", "It would be 25% higher without four-phonon scattering, the same with one isotope of each element, and 1% lower by relaxation times, which treat every collision as resisting the flow. Tunnelling between modes gives 54% of it, or 0.82 W/(m K), which is left out of the shares of the heat above. Our own correction for the longest sound waves, which phono3py's mesh samples poorly, gives 6% of the conductivity. In grains of 100 nm, whose walls scatter every phonon, it is 1.45 W/(m K), or 96% as much. That includes 0.82 W/(m K) of tunnelling, which was calculated again with the walls' scattering added to the modes' widths. Of the heat in those grains, tunnelling aside, half is carried below 70 cm⁻¹ and nine tenths below 260, and the lowest three branches carry 49%. With tunnelling, the conductivity within such a grain is 1.45 W/(m K) along a, 1.50 along b and 1.39 along c. Tunnelling isn't calculated again for the mean values without four-phonon scattering and with one isotope of each element, but is held at 0.82 W/(m K).", "By the fitted force constants, the lowest optical mode at Γ is 37 cm⁻¹, with 99% of its kinetic energy on O (28% on O1 and 25% on O2); and the lowest mode of the waves that double the cell, at the zone-boundary point q = (0, 0, 1), is 53 cm⁻¹, moving the atoms mostly along a, with 70% of its kinetic energy on Ba (44% on Ba1 and 26% on Ba2) and 22% on In. Under 40 cm⁻¹ the fit can be off by tens of cm⁻¹, and can hide a weak instability. A mode can be low because its atoms are heavy, so these shares needn't show which atom is held most loosely.", "At 600 K its phonons are strongly damped. Heat then also shifts their frequencies, which is left out, and can change the value by a third or more.", "A separate calculation of its harmonic spectrum, by frozen waves, found no imaginary mode at its own wavevectors.", "The remaining notes are on the crystal's structure and ground state.", "Learned potentials relaxed some other structures of this formula and put them higher, and DFT didn't calculate them, so one may still be lower."]}, "run_times": {"this_property": ["Drawing of randomly displaced supercells: 3 s on 4 vCPUs (AMD EPYC).", "r²SCAN single point, 52 runs: from 9 s (120 atoms, 2 k-points) to 46 s (150 atoms, 6 k-points) on 16 vCPUs, summing to 16 min.", "r²SCAN DFPT permittivity and Born charges with their ground state (30 atoms, 48 k-points, further k-points of its own for the field's response): 38 s on 16 vCPUs (AMD EPYC).", "phono3py and FourPhonon, phonon Boltzmann transport with three-phonon scattering and randomly sampled four-phonon processes, after a fit of force constants to given forces (30 atoms, 210 three-phonon q-points): 6.2 min on 16 vCPUs (AMD EPYC).", "Together these used 6.2 vCPU-hours."]}}